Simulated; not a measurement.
{"formula": "Rb4Pa3UO12", "space_group": "Im-3m", "property": "effective masses", "method": {"name": "r²SCAN without spin–orbit coupling or phonons, as the bare bands' conductivity masses, averaged over each edge's carriers at 300 K", "program": "The DFT code and BoltzTraP2 26.3.1"}, "notes": ["The distance to the next band is the least at one k-point, among the states within 0.1 eV of the edge.", "A density-of-states mass is that of one band with both spins which would hold as many carriers.", "The moments are held in their order, which a real crystal may have lost at 300 K. Another order, even of nearly the same energy, can halve or double a heavy mass.", "Values are capped at 50 mₑ. A heavier mass is only rough, and the interpolation's noise can make it far too light.", "The calculated cell is nearly 4 copies of a smaller one. That folds the bands, so the next band can be the same one, brought from another wavevector.", "In reality an actinide's 5f bands are much changed by spin–orbit coupling and by correlation, which are left out, so the figures for any edge that is made of them are only a rough guide.", "The remaining notes are on the crystal's structure and ground state.", "Few compounds of Pa have been made, so a missing competing phase is likelier than usual.", "A partly filled 5f shell has several states in r²SCAN, and a calculation can end in one that is up to 0.1 eV per atom above the lowest, with another gap and another ranking of the magnetic orders.", "The ground state's moments on uranium are the spins alone, without the orbital moments that spin–orbit coupling brings. The real moments on uranium, and their order, may be quite different, or they may vanish.", "r²SCAN puts the filled 5f levels of uranium too high and the empty ones too low, so the real gap may be much wider than r²SCAN's, as it was by 1.5 to 2 eV in our tests of three dioxides.", "With spin–orbit coupling a gap in r²SCAN is usually too narrow, so it needn't be nearer the real one than the gap without.", "r²SCAN can choose the wrong magnetic order, or give one to a crystal that really has none."], "caution": "Some of these results are doubtful; see the notes after them.", "values": {"electron_mass_mₑ": 16, "electron_density_of_states_mass_mₑ": 11, "effective_density_of_conduction_states_at_300_K_per_cm3": 8.7e+20, "distance_to_the_next_conduction_band_of_its_spin_eV": 0.0, "distance_to_the_conduction_bottom_of_the_other_spin_eV": 0.01, "hole_mass_mₑ": "over 50", "hole_density_of_states_mass_mₑ": 14, "effective_density_of_valence_states_at_300_K_per_cm3": 1.3e+21, "distance_to_the_next_valence_band_of_its_spin_eV": 1.63, "distance_to_the_valence_top_of_the_other_spin_eV": 1.59}, "structure": {"cell": {"a": 8.738}, "sites": [["Rb", "8c", 0.25, 0.25, 0.25], ["Pa", "6b", 0, 0.5, 0.5], ["U", "2a", 0, 0, 0], ["O", "12d", 0.25, 0, 0.5], ["O", "12e", 0.2486, 0, 0]], "relaxed_in": "r²SCAN", "starting_structure": "a calculated one from the Alexandria database"}, "ground_state": {"method": "r²SCAN", "program": "dft", "energy_above_hull_meV_per_atom": 1, "magnetic_order": "ferromagnetic", "kind_of_order_is_decided_in_this_method": false}, "notes_on_the_results": {"notes": ["Holes: 150 mₑ in all directions. Their density-of-states mass, that of one band with both spins which would hold as many carriers as all their valleys do, is 14.0 mₑ. At the edge's own wavevector, the next band of its spin lies 1.63 eV lower. Among the states within 0.1 eV of the edge, that vertical distance is no smaller. The other spin's edge lies about 1.59 eV lower.", "The gap of these bands, 1.80 eV, is well under HSE06's, 4.02, so their edges may be other states than the real ones, or have other shapes.", "A check of the slopes at some points suggests that the interpolation makes the electrons about 10% too heavy.", "The remaining notes are on the crystal's structure and ground state.", "The magnetic order is undecided, since the lowest states are too close to rank with confidence. The spins lie 7.6 Å or more apart and hardly couple, so they would be paramagnetic at all but the lowest temperatures."], "on_the_method": {"known_error": "We have no test on magnets or on bands as narrow as its electrons' and holes', whose masses depend strongly on the functional, and whose real carriers often hop as small polarons."}}, "run_times": {"this_property": ["r²SCAN single point with band energies, 5 runs (20 atoms, 6×6×6 k-mesh, spin-polarised): from 18 s (bands at 48 k-points) to 58 s (bands at 320 k-points) on 16 vCPUs (Intel Xeon), summing to 3.0 min.", "BoltzTraP2, band interpolation and Boltzmann transport (20 atoms, 25 bands, 116 irreducible k-points): 6 s on 4 vCPUs (AMD EPYC).", "Together these used 49 vCPU-minutes."]}}